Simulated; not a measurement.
{"property": "migration barrier, by several methods", "host": "HfZrO4", "host_structure": "ordered ferroelectric", "defect": "interstitial Zn", "charge": 0, "unpaired_electrons": 0, "definition": "The highest point of the lowest path that was found on which the guest can travel without end in at least one direction, counted from the defect's lowest form (a form is a relaxed local minimum), at a fixed charge and spin. As for diffusion in equilibrium, the path needn't pass through that form, though a guest that starts there has to get out of it first. The guest may take a host atom's site while that atom stays beside it (within 3.3 Å for the lowest form, unless the path has a lower one, and about 4.7 Å on the way, or 0.3 Å more in the larger cell). It leaves out the energy to form the defect, and any trapping at others. That path is r²SCAN's, for travel along [1 0 0]. A rough first look in r²SCAN tried the charges +2 and 0. This one was taken as the lowest of those over part of the gap. It needn't be the stable one at a given Fermi level.", "in_every_method": "The structures are r²SCAN's, in fixed supercells on the host's r²SCAN lattice, and the other methods' values are at those. A method shares the doubts of those that it builds on. There is no zero-point, thermal or spin–orbit term, and the two functionals have no added dispersion term. The values are for supercells with no spin polarisation, and a state with opposite moments on two parts of the defect can be lower.", "check_against_measurements": "The only measured barriers of interstitials in oxides were of H, Li and He in TiO₂, SnO₂ and In₂O₃. The methods agreed far better with each other than with those. The search can miss a lower form or path, which no later method would mend, and a measured barrier can include trapping or be along a harder direction.", "methods": [{"method": "r²SCAN", "program": "dft", "how": "Plane-wave PAW DFT, on the host's r²SCAN lattice, with the supercell fixed and all atoms free. Forms were relaxed from many starts and joined by climbing-image elastic bands, in r²SCAN at 420 eV, in 96 sites with one mean-value k-point. The search then went on from its low forms and hops in 240 sites with the Γ point. In all it took 206 relaxations and 166 bands in r²SCAN. r²SCAN's barrier is from single points on the deciding structures, at 520 eV with one mean-value k-point. Those runs were made earlier, and aren't among the times below.", "known_error": "It missed 5 measured barriers in oxides by 0.42 eV on average (at worst 1.16 too low).", "barrier_eV": 1.67}, {"method": "HSE06", "program": "dft", "how": "r²SCAN's value, plus the change from r²SCAN to HSE06 in self-consistent single points, in 96 sites at 520 eV with one mean-value k-point.", "known_error": "It missed 5 measured barriers in oxides by 0.44 eV on average (at worst 1.17 too low).", "barrier_eV": 1.65}, {"method": "RPA+ on r²SCAN's orbitals", "program": "dft", "how": "r²SCAN's value, plus the change from r²SCAN to exact exchange with random-phase correlation and a local short-range correction, evaluated once on r²SCAN's orbitals. That is for the whole cell of 96 sites at 500 eV, without the cores' correlation, at the one k-point (½, ½, 0).", "known_error": "It missed 5 measured barriers in oxides by 0.47 eV on average (at worst 1.16 too low). Another k-point moved its change by up to 0.24 eV in a test with a small gap, and by 0.03 or less in four others.", "barrier_eV": 1.67, "each_run_with_its_scf": ["44.8 minutes on 32 vCPUs, with 32 GiB", "49.9 minutes on 32 vCPUs, with 32 GiB"]}, {"method": "RPA+ on HSE06's orbitals", "program": "dft", "how": "HSE06's value, plus the change from HSE06 to exact exchange with random-phase correlation and a local short-range correction, evaluated once on HSE06's orbitals. That is for the whole cell of 96 sites at 500 eV, without the cores' correlation, at the one k-point (½, ½, 0).", "known_error": "It missed 5 measured barriers in oxides by 0.47 eV on average (at worst 1.16 too low). Other k-points moved its change by up to 0.05 eV in five hops in Si and Ge.", "barrier_eV": 1.67, "each_run_with_its_scf": ["51.9 minutes on 60 vCPUs, with 47 GiB", "54.0 minutes on 60 vCPUs, with 47 GiB"]}, {"method": "CCSD(T) embedded in RPA+", "program": "dft", "how": "The value in RPA+ on HSE06's orbitals, plus the change when coupled cluster with singles, doubles and perturbative triples replaces it for a region around the defect, in the same cell and at the same k-point. It keeps about 8 to 11 virtual natural orbitals for each occupied one, with an MP2 correction for more. The rest of the crystal stays in RPA+.", "known_error": "It missed 5 measured barriers in oxides by 0.46 eV on average (at worst 1.13 too low). A larger region or more virtual orbitals moved it by up to 0.03 eV in five simple closed-shell hops.", "why_null": "It wasn't run, since a region of whole shells, with all the nearest neighbours of the atoms that change, would have over about 48 occupied orbitals, the limit that was set for these machines' memory.", "barrier_eV": null}], "structures": {"about": "r²SCAN's places in the smaller cell, in Å, of the atoms near the change, at the minimum and then at the saddle, where like atoms are paired by nearness. The saddle needn't lie beside the minimum, so the arrows needn't show a single hop, and an atom's periodic image may be nearer to the guest than the place that is shown.", "unit_cell_ang": [[5.079, 0.0, 0.0], [0.0, 5.051, 0.0], [-0.016, 0.0, 5.266]], "supercell_ang": [[0.032, 0.0, -10.531], [0.016, -10.103, -5.266], [-10.141, 0.0, -5.266]], "atoms": ["Zn 0.00 0.00 0.00 → 2.08 -0.23 1.28", "O 1.86 1.46 0.36 → 2.55 1.76 0.12", "O 1.82 0.61 3.05 → 1.85 0.65 2.95", "O -1.20 1.04 -1.17 → -0.74 0.66 -1.00", "O 1.26 -1.43 1.24 → 1.03 -1.87 1.64", "O 3.78 -1.38 0.93 → 3.76 -1.31 0.98", "O -1.30 -1.26 0.94 → -1.26 -1.34 0.95", "O -0.60 1.29 1.53 → -0.63 1.34 1.61", "Zr 2.50 2.32 2.15 → 2.61 2.46 2.16", "Zr 2.51 -0.39 -0.50 → 2.77 -0.12 -0.99", "Hf -0.02 2.59 -0.16 → -0.02 2.35 -0.17", "O 1.23 3.78 1.09 → 1.24 3.69 1.11", "Hf 5.09 2.32 -0.08 → 5.02 2.36 -0.07", "O 4.31 1.31 1.61 → 4.53 1.41 1.74", "Hf 0.00 -0.40 2.69 → -0.17 -0.41 2.62", "O 3.82 3.71 0.94 → 3.85 3.86 1.00", "O 1.27 3.35 -1.54 → 1.22 3.33 -1.55", "O -1.30 -1.66 -1.66 → -1.26 -1.76 -1.67", "Hf 0.03 -2.71 -0.14 → 0.09 -2.71 -0.08", "Hf 0.08 -0.38 -2.69 → -0.06 -0.39 -2.74", "O 3.83 3.32 -1.70 → 3.83 3.35 -1.71", "O 4.40 0.66 -1.02 → 4.77 0.58 -1.01", "O 1.89 0.59 -2.30 → 1.64 0.81 -2.35", "Zr -2.75 -0.35 -0.51 → -2.54 -0.39 -0.45", "O 1.35 -1.97 -1.62 → 1.31 -1.69 -1.49", "Zr 2.57 4.70 -0.45 → 2.51 4.63 -0.44", "Zr 2.55 -2.76 2.20 → 2.66 -2.91 2.32", "O 1.23 -1.72 3.82 → 1.20 -1.57 4.00", "O 3.76 -1.75 3.59 → 3.78 -1.69 3.60", "Hf 4.97 -0.39 2.48 → 5.09 -0.36 2.54"]}, "run_times": ["r²SCAN single point, in the DFT code, 2 runs (97 atoms): 14 to 19 s each on 16 vCPUs (AMD EPYC).", "HSE06 single point, in the DFT code, 2 runs (97 atoms): 62 to 75 s each on 16 vCPUs (AMD EPYC).", "RPA+ single point on r²SCAN's orbitals, in the DFT code, 2 runs (97 atoms): 2,689 to 2,996 s each on 32 vCPUs (AMD EPYC).", "RPA+ single point on HSE06's orbitals, in the DFT code, 2 runs (97 atoms): 3,117 to 3,240 s each on 60 vCPUs (Intel Xeon)."]}